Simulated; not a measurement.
{"formula": "In2Si2O7", "space_group": "C2/m", "property": "a calculation that gave no result", "of": {"calculation": "a search for hops in a learned potential", "settings": {"ion": "In", "by": "interstitial"}}, "method": {"name": "a search for hops in a learned potential, for the crystal as relaxed in r²SCAN", "program": "UPET 0.3.1, and the DFT code"}, "notes": ["The remaining notes are on the crystal's structure and ground state.", "The gap in r²SCAN is typically 20 to 30% too narrow, by our tests."], "structure": {"cell": {"a": 6.65, "b": 8.634, "c": 4.711, "beta": 102.82}, "sites": [["In", "4g", 0, 0.3078, 0], ["Si", "4i", 0.2201, 0, 0.4101], ["O", "2c", 0, 0, 0.5], ["O", "4i", 0.3897, 0, 0.7171], ["O", "8j", 0.2348, 0.1557, 0.2186]], "relaxed_in": "r²SCAN", "starting_structure": "a measured one from the Crystallography Open Database"}, "ground_state": {"method": "r²SCAN", "program": "dft", "energy_above_hull_meV_per_atom": 0, "magnetic_order": "none"}, "notes_on_the_results": {"notes": ["No barrier is given for interstitial In, since the search in the learned potential failed to reach the saddle of a hop that may decide the barrier, and a second search, in PET-OMat, gave no sound path either. So DFT had no sound path to calculate. The search ran in the learned potential PET-MAD, in a supercell of 55 atoms that repeats every 8.6 Å, with the crystal's lattice held. The interstitial and its saddles were then relaxed again in a cell of 275 atoms (15.8 Å), whose energies are given. The potential has no notion of charge. The interstitial can rest in several forms. Form A is at (0.43, 0.22, 0.39), with 5 O at 2.28 to 2.58 Å, 1 more O at 2.75 Å and 3 Si at 2.78 to 3.05 Å (1 atom of O has moved 1.1 Å). Form B, which is 2.10 eV higher, is at (0.15, 0.21, 0.79), with 4 O at 2.13 to 2.43 Å and 3 Si at 2.74 to 3.16 Å. Energies are counted from the interstitial's lowest form. The interstitial's lowest hops are one from form A to form A, in which 2 atoms move together, by 1.99 and 1.99 Å, with its saddle at 0.01 eV; one from form A to form A, in which 2 atoms move together, by 2.83 and 1.99 Å, at 0.63 eV in the smaller cell; one from form A to form A, in which 2 atoms move together, by 2.83 and 2.83 Å, at 0.63 eV in the smaller cell; one from form A to form A, of 1.27 Å in the ac plane, at 0.63 eV in the smaller cell; one from form A to form A, in which 2 atoms move together, by 3.12 and 1.99 Å, at 1.62 eV. A saddle that is given only for the smaller cell couldn't be followed into the larger. Of 40 candidate hops, 22 were followed to a saddle, and 3 of those proved to be several hops in a row. As the potential relaxes them, without DFT, the hops that it followed to a saddle cross the crystal along c at 0.63 eV, which fails a check and may be far off. That figure doesn't count as a value. Halfway along, and roughly relaxed by the potential in the smaller cell, one hop whose saddle wasn't reached lies at 1.07 eV. The search broke down there, so that is no result. Its band had its highest image at 4.21 eV when given up, which is no result either. The search was then repeated with PET-OMat as the potential. As the potential relaxes them, without DFT, the hops that it followed to a saddle cross the crystal along c at 0.46 eV, which fails a check and may be far off. That figure doesn't count as a value. Halfway along, and roughly relaxed by the potential in the smaller cell, one hop whose saddle wasn't reached lies at 0.26 eV. The search broke down there, so that is no result. Its band had its highest image at 3.80 eV when given up, which is no result either. Every barrier, place, length and energy here, but the perfect crystal's, comes from structures that the learned potential relaxed and DFT didn't. Fixed settings of the search for hops, unless a run says otherwise: BFGS relaxes the defect's forms to 0.015 eV/Å or for 150 steps, whichever comes first. A band starts with 5 to 9 images between its ends, and has springs of 1 eV/Å² and the improved tangent. FIRE moves it to 0.3 eV/Å or for 25 steps, and then, with its top image climbing and looser limits for the others, to 0.04 eV/Å or for 80 steps. A band that passes a resting place is split there. A top image that hasn't settled is then moved on its own, by BFGS. A hop is given up if its ends relax to other places, if over 0.12 eV/Å is left on its top image, or if an atom jumps over 2.2 Å between images. In a larger cell BFGS relaxes each form and saddle to 0.01 eV/Å or for 110 steps, with a saddle kept from moving along its band. Any band still running 120 minutes into the search is stopped, and so is any relaxation at 180 minutes. Within one search, any second potential only recalculates the energies, with no atom moved, and its figures aren't given here."]}, "run_times": {"this_calculation": ["The learned potential PET-MAD, relaxations and nudged elastic bands for an interstitial's hops (56 atoms, at least 22 paths, minima and saddles relaxed again with 276 atoms): 1.7 h on 16 vCPUs (Intel Xeon).", "The learned potential PET-OMat, relaxations and nudged elastic bands for an interstitial's hops (56 atoms, at least 15 paths, minima and saddles relaxed again with 276 atoms): 54 min on 16 vCPUs (Intel Xeon).", "Together these used 42 vCPU-hours."]}}